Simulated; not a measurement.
{"material": "amorphous Si₅₀La₃₁Zr₁₉ oxynitride with 39% N", "family": "silicate glasses and oxynitrides", "design": {"base": "Si", "second": "Zr", "second_percent": 19, "third": "La", "third_percent": 31, "fourth": null, "fourth_percent": 0, "nitrogen": 39}, "nominal_atomic_percent": {"La": 12.19, "N": 23.67, "O": 37.02, "Si": 19.65, "Zr": 7.47}, "method": "One cell of this glass, which learned potentials quenched from the melt and DFT then relaxed. One cell's values scatter about the glass's. Springs kept the hot anions from pairing. So fast a quench leaves more disorder than a real glass has, and the composition may really crystallise or unmix. VASP then calculated the cells in r²SCAN+rVV10 at one k-point, without spin. A learned potential proposes how the ions follow a strain or a field, and directions in which it slides are pinned. That can leave one cell's modulus a fifth too high. The moduli are Voigt's averages, an upper bound. Neighbours are counted within 1.32 times the cation's usual distance to its three nearest anions, and their means are over the cations. The mean bond length averages each kind of bond's median. The formation energy is from the elements' crystals and molecules, with no correction. The electrons' responses are plain r²SCAN's. The spectrum is of independent electrons on a finer mesh, with the empty bands raised by HSE06's shift. Tauc's line is fitted where α is 30,000 to 200,000 per cm, and no gap is given where it ends well below the cells' lowest transitions. The index is at 633 nm, from ε∞ in a finite field, with that spectrum's dispersion.", "check_against_measurements": {"summary": "Against measurements on dense films and bulk glasses of oxides and oxynitrides, this method's mean error, and its root-mean-square error in a change, were: density 1% low and 5% (45 cases); Young's modulus 18% low and 21% (29 cases); index 1% high and 3% (34 cases); dielectric constant κ 3% low and 37% (76 cases); Tauc gap 13% low and 23% (31 cases, and 1 with no value). Over amorphous materials of all sorts, they were 1% high and 2% for 50 bond lengths, and 1% high and 13% for 53 coordination numbers. No formation energy or thermal conductivity was compared.", "properties": {"density": {"bar": "met", "least_change_taken_as_resolved": "12%"}, "Young's modulus": {"bar": "missed, with an error in a change of 21% (23% among films), against a bar of 11% and 64% for predicting no change", "least_change_taken_as_resolved": "26%"}, "refractive index": {"bar": "missed, with an error in a change of 4.1% among films, against a bar of 3.5% and 19% for predicting no change", "least_change_taken_as_resolved": "7%"}, "dielectric constant κ": {"bar": "missed, with an error in a change of 37% (45% among films), against a bar of 15% and 90% for predicting no change", "least_change_taken_as_resolved": "57%"}, "Tauc gap": {"bar": "missed, with an error in a change of 23%, against a bar of 9% and 39% for predicting no change", "least_change_taken_as_resolved": "26%"}, "mean bond length": {"bar": "missed, with an error in a change of 2.7% among films, against a bar of 2% and 22% for predicting no change", "least_change_taken_as_resolved": "4%"}, "mean coordination number": {"bar": "missed, with an error in a change of 13% (15% among films), against a bar of 10% and 69% for predicting no change", "least_change_taken_as_resolved": "17%"}}}, "known_limit": "In the comparison with measurements, five of nine films with much La or Zr had a calculated κ of 1.6 to 1.8 times the measured one, though two of LaLuO₃ had a third too little. So a rise in κ that comes from adding either may not be real.", "atoms_in_the_cell": {"La": 12, "N": 24, "O": 38, "Si": 20, "Zr": 8}, "density_g_per_cm3": 4.55, "youngs_modulus_gpa": 102.352, "mean_coordination": 5.1, "mean_bond_length_angstrom": 2.1, "formation_energy_ev_per_atom": -2.576, "static_dielectric_constant": 14.307, "refractive_index": 2.044, "tauc_gap_ev": 4.185, "bulk_modulus_gpa": 87.885, "shear_modulus_gpa": 39.189, "electronic_dielectric_constant": 4.02, "hse06_gap_between_levels_at_gamma_ev": 3.866, "failures": [], "structure_from_the_learned_potential": {"cubic_cell_side_angstrom": 11.28, "positions_angstrom": {"La": [[5.857, 8.693, 10.768], [1.667, 9.08, 7.84], [9.785, 7.496, 5.998], [0.448, 5.69, 8.919], [6.161, 6.254, 6.331], [8.294, 0.434, 5.386], [2.72, 1.161, 2.903], [4.654, 9.684, 4.834], [10.585, 10.839, 11.039], [6.111, 4.897, 9.833], [3.019, 3.682, 11.224], [0.127, 4.282, 3.213]], "N": [[4.693, 2.988, 2.645], [8.296, 10.833, 8.157], [7.623, 8.013, 7.666], [7.238, 6.344, 2.155], [1.618, 5.157, 1.367], [10.527, 6.618, 2.18], [10.176, 3.355, 7.87], [1.166, 10.972, 5.06], [0.51, 4.403, 5.763], [8.82, 3.812, 5.687], [2.226, 7.344, 9.154], [2.609, 9.887, 3.036], [7.55, 2.648, 9.508], [1.811, 7.645, 1.508], [7.882, 6.826, 10.443], [10.226, 9.489, 1.613], [1.578, 1.983, 6.833], [7.364, 2.267, 3.793], [5.859, 4.067, 7.326], [8.274, 1.136, 0.548], [5.803, 10.007, 8.583], [8.82, 3.808, 0.485], [4.731, 1.246, 8.275], [8.707, 8.541, 3.403]], "O": [[1.873, 2.77, 4.185], [8.98, 4.15, 3.126], [4.053, 6.259, 2.672], [1.249, 3.576, 9.749], [6.433, 4.652, 4.374], [10.949, 0.396, 7.434], [8.806, 0.086, 3.095], [0.754, 7.034, 6.778], [10.111, 1.786, 10.176], [4.924, 1.099, 4.593], [7.451, 9.971, 1.306], [10.92, 6.398, 10.972], [6.743, 10.042, 6.019], [1.806, 10.173, 0.416], [10.949, 2.157, 2.237], [9.853, 9.741, 6.328], [6.031, 7.887, 4.208], [8.092, 6.512, 4.864], [4.145, 9.035, 0.923], [0.148, 8.565, 3.973], [3.622, 10.249, 6.986], [3.036, 1.228, 0.384], [5.95, 0.594, 2.225], [6.061, 0.035, 10.852], [9.908, 6.963, 8.356], [5.101, 7.047, 9.259], [3.784, 6.649, 7.038], [2.428, 8.457, 5.282], [7.835, 5.505, 8.116], [1.197, 0.548, 9.877], [1.817, 6.059, 3.84], [10.714, 9.668, 8.978], [3.65, 4.962, 9.284], [5.052, 4.725, 0.495], [3.382, 10.522, 9.602], [10.606, 1.892, 5.403], [6.971, 1.725, 6.885], [3.189, 4.129, 6.049]], "Si": [[5.742, 1.863, 3.315], [6.887, 0.229, 0.934], [8.348, 6.947, 8.808], [8.746, 9.919, 2.356], [10.404, 3.436, 6.199], [8.699, 2.465, 10.733], [2.49, 6.292, 2.36], [0.543, 0.865, 6.03], [4.358, 10.85, 8.286], [7.859, 3.848, 4.3], [7.114, 9.602, 7.576], [7.452, 7.309, 3.56], [3.623, 6.529, 8.764], [2.644, 9.149, 1.483], [0.546, 6.532, 1.007], [2.487, 0.047, 10.72], [9.903, 10.411, 7.799], [1.839, 3.266, 5.748], [10.362, 8.217, 2.747], [1.506, 9.498, 4.313]], "Zr": [[2.194, 6.214, 5.788], [7.94, 3.493, 7.585], [6.704, 0.82, 8.959], [8.793, 5.876, 0.825], [4.949, 2.505, 6.655], [5.501, 4.94, 2.434], [9.02, 2.212, 2.217], [0.348, 2.177, 8.762]]}}, "structure_relaxed_by_dft": {"cubic_cell_side_angstrom": 11.251, "positions_angstrom": {"La": [[5.835, 8.577, 10.758], [1.785, 8.949, 7.866], [9.767, 7.479, 6.06], [0.504, 5.586, 8.949], [6.139, 6.292, 6.387], [8.205, 0.406, 5.295], [1.591, 0.848, 2.68], [4.618, 9.809, 4.749], [10.279, 10.638, 10.766], [6.116, 4.804, 9.855], [3.117, 3.662, 0.117], [0.093, 4.305, 3.278]], "N": [[4.969, 3.124, 2.395], [8.311, 10.734, 8.269], [7.669, 7.984, 7.666], [7.259, 6.453, 2.16], [1.598, 5.105, 1.463], [10.481, 6.656, 2.163], [10.248, 3.374, 7.876], [0.995, 10.935, 4.937], [0.665, 4.318, 5.754], [8.932, 4.017, 5.656], [2.304, 7.245, 9.223], [2.523, 9.818, 3.05], [7.546, 2.675, 9.458], [1.84, 7.584, 1.51], [7.878, 6.864, 10.466], [10.308, 9.588, 1.627], [1.59, 1.877, 6.796], [7.437, 2.37, 3.788], [5.929, 4.064, 7.245], [8.242, 1.165, 0.502], [5.791, 9.955, 8.627], [8.808, 3.813, 0.464], [4.773, 1.237, 8.221], [8.695, 8.629, 3.344]], "O": [[1.872, 2.61, 4.089], [8.969, 4.267, 3.049], [3.961, 6.224, 2.987], [1.322, 3.457, 9.802], [6.48, 4.753, 4.383], [10.863, 0.377, 7.394], [8.791, 0.183, 3.016], [0.774, 6.919, 6.813], [10.088, 1.738, 10.13], [5.115, 1.308, 4.675], [7.519, 9.983, 1.19], [10.914, 6.323, 10.964], [6.69, 10.038, 6.077], [1.805, 10.105, 0.458], [10.898, 2.145, 2.279], [9.693, 9.765, 6.178], [6.002, 8.052, 4.135], [8.048, 6.664, 4.879], [4.173, 8.974, 0.985], [0.12, 8.489, 4.014], [3.662, 10.224, 6.946], [2.815, 1.244, 0.346], [6.052, 0.578, 2.315], [5.972, 0.127, 10.848], [9.893, 6.784, 8.367], [5.172, 6.938, 9.121], [3.728, 6.508, 7.034], [2.392, 8.454, 5.352], [7.753, 5.483, 8.178], [1.045, 0.337, 9.804], [1.633, 6.117, 3.871], [10.715, 9.454, 8.728], [3.695, 4.83, 9.273], [4.942, 5.17, 0.51], [3.346, 10.517, 9.562], [10.551, 1.913, 5.396], [7.092, 1.718, 6.889], [3.308, 3.92, 5.942]], "Si": [[5.79, 1.961, 3.27], [6.858, 0.265, 0.92], [8.34, 6.904, 8.829], [8.776, 9.979, 2.299], [10.452, 3.462, 6.205], [8.698, 2.475, 10.673], [2.457, 6.264, 2.451], [0.484, 0.835, 6.012], [4.373, 10.83, 8.27], [7.91, 3.963, 4.295], [7.102, 9.56, 7.62], [7.428, 7.439, 3.553], [3.66, 6.396, 8.758], [2.656, 9.083, 1.505], [0.56, 6.498, 1.034], [2.381, 0.002, 10.67], [9.851, 10.336, 7.68], [1.929, 3.1, 5.659], [10.34, 8.249, 2.737], [1.471, 9.409, 4.354]], "Zr": [[2.163, 6.065, 5.777], [7.968, 3.504, 7.53], [6.709, 0.833, 8.947], [8.788, 5.895, 0.86], [4.973, 2.495, 6.569], [5.525, 5.095, 2.44], [8.917, 2.274, 2.18], [0.406, 2.113, 8.768]]}}, "run_times": ["melt and quench on the learned potential PET-MAD-S 1.6 (with VASP's single points, to correct its pressure), 6 runs (99 to 102 atoms): 6,802 to 8,093 s each on 4 vCPUs (AMD EPYC).", "r²SCAN+rVV10 relaxation in VASP, 6 runs (99 to 102 atoms): 536 to 2,430 s each on 16 vCPUs (AMD EPYC, Intel Xeon).", "r²SCAN response to a field in VASP, 4 runs (99 to 102 atoms): 3,069 to 4,189 s each on 16 vCPUs (AMD EPYC).", "r²SCAN+rVV10 force constants in VASP, 4 runs (99 to 102 atoms): 685 to 1,166 s each on 16 vCPUs (AMD EPYC).", "r²SCAN+rVV10 elastic constants in VASP, 6 runs (99 to 102 atoms): 1,191 to 1,604 s each on 16 vCPUs (AMD EPYC).", "HSE06 levels in VASP, 4 runs (99 to 102 atoms): 311 to 809 s each on 16 vCPUs (AMD EPYC).", "r²SCAN optical spectrum in VASP, 4 runs (99 to 102 atoms): 1,059 to 1,163 s each on 16 vCPUs (AMD EPYC)."]}